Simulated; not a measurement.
{"formula": "CdSbP", "space_group": "C2", "property": "dielectric response", "method": {"name": "r²SCAN perturbation theory for the field, and r²SCAN+rVV10 finite displacements for the vibrations, at 0 K", "program": "dft", "known_error": "In our tests against measurements, in r²SCAN, electronic permittivities of main-group and closed-shell compounds were typically 4% too high (65 crystals), and static ones from 20 to 40 were 16% off (20, mostly measured at room temperature)."}, "notes": ["In our tests on crystals that have gaps under 1.5 eV and no Pb or Bi, the electronic permittivity was up to 40% off.", "The indices and the reflectance, at normal incidence, hold well below the gap and above the vibrations, and the polarisability is by Clausius and Mossotti's relation. A single permittivity is a mean over directions, and the single index and the reflectance follow from the mean electronic permittivity. The principal indices are listed lowest first, and the birefringence is their spread.", "Tensors have x along a and y in the plane of a and b, and a Born tensor is that of the atom at its site's listed position, with a row for each direction of the field. An element's sites are numbered in the structure's order.", "The listed frequencies are harmonic, at Γ and transverse, with each degenerate set given once. Stability away from Γ wasn't calculated.", "The static permittivity is for a cell that keeps its shape, so it leaves out any part from a piezoelectric strain.", "The values leave out spin–orbit coupling."], "caution": "Some of these results are doubtful; see the notes after them.", "values": {"static_permittivity": 21.4, "electronic_permittivity": 15.7, "ionic_permittivity": 5.72, "refractive_index": 3.96, "principal_refractive_indices": [3.592, 3.838, 4.405], "birefringence": 0.813, "reflectance_below_the_gap": 0.356, "electronic_polarisability_Å3_per_formula_unit": 15.6, "static_permittivity_tensor": [[21.3, 0, 0.2], [0, 19.1, 0], [0.2, 0, 23.8]], "electronic_permittivity_tensor": [[16.3, 0, -2.2], [0, 12.9, 0], [-2.2, 0, 17.9]], "born_charges_e": [{"site": "Cd1", "mean": 2.43, "tensor": [[2.89, 0, 0.18], [0, 3.43, 0], [0.1, 0, 0.96]]}, {"site": "Cd2", "mean": 2.5, "tensor": [[2.86, 0, 0.31], [0, 1.22, 0], [0.26, 0, 3.42]]}, {"site": "Sb", "mean": -0.73, "tensor": [[-1.1, 0.66, -0.73], [0.62, -0.62, 0.31], [-0.72, 0.67, -0.47]]}, {"site": "P", "mean": -1.74, "tensor": [[-1.77, -0.51, 0.48], [-0.6, -1.71, 0.26], [0.54, 0.19, -1.72]]}], "infrared_active_frequencies_cm-1": [48, 54, 83, 95, 104, 108, 141, 145, 170, 184, 266, 279, 297, 322, 421], "permittivity_that_each_adds": [0.84, 1.09, 0.8, 0.08, 0.33, 0.35, 0.3, 0.77, 0.05, 0.23, 0.54, 0.23, 0.03, 0.05, 0.0], "other_optical_frequencies_cm-1": [], "highest_polar_longitudinal_frequency_cm-1": 421}, "structure": {"cell": {"a": 4.75, "b": 11.494, "c": 6.212, "beta": 111.72}, "sites": [["Cd", "2a", 0, 0, 0], ["Cd", "2b", 0, 0.3053, 0.5], ["Sb", "4c", 0.0273, 0.6653, 0.7815], ["P", "4c", 0.1934, 0.358, 0.1681]], "relaxed_in": "r²SCAN+rVV10", "starting_structure": "a calculated one from the Alexandria database"}, "ground_state": {"method": "r²SCAN+rVV10", "program": "dft", "energy_above_hull_meV_per_atom": 64, "magnetic_order": "none"}, "notes_on_the_results": {"notes": ["The least direct gap is only 1.08 eV in r²SCAN+rVV10, whose gaps are usually too narrow, so the electronic permittivity and the figures that grow with it may be too large. In our tests r²SCAN's ε∞ was 7% above measurement in GaAs, but 29% in Cu₂O, whose band edge has d states.", "Of the 5.72 that the ions add to the mean permittivity, 1.09 comes from the vibration at 54 cm⁻¹ (kinetic energy 66% Cd and 28% Sb), 0.84 from that at 48 cm⁻¹ (64% Cd and 32% Sb) and 0.80 from that at 83 cm⁻¹ (60% Sb, 26% Cd and 14% P). The polar vibrations' mean frequency, weighted by what each adds and taken over inverse squares, is 76 cm⁻¹.", "The lowest optical vibration's kinetic energy is 64% Cd and 32% Sb, and the highest one's 100% P.", "The remaining notes are on the crystal's structure and ground state.", "In r²SCAN+rVV10, a gap as narrow as this crystal's is often half the real one, or less."]}, "run_times": {"this_property": ["r²SCAN+rVV10 finite-difference Γ-point phonons with their ground state (6 atoms, 160 k-points): 57 s on 16 vCPUs (AMD EPYC).", "r²SCAN DFPT permittivity and Born charges with their ground state (6 atoms, 160 k-points, 1,089-point k-mesh for the density and further k-points of its own for the field's response): 2.4 min on 16 vCPUs (Intel Xeon).", "Together these used 53 vCPU-minutes."]}}